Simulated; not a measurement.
{"conductor": "TaN (WC type)", "boundary": "(10-12) twin boundary", "disorientation_deg": 82, "series": ["The resistance of grain boundaries in TaN (WC type): twins by 180° on planes through [1-210]", "The resistance of grain boundaries in TaN (WC type): twins by 180° about the boundary's normal", "The resistance of the (10-12) twin boundary in WC type conductors"], "method": "Landauer transmission at zero bias between two semi-infinite perfect crystals, from plane-wave PAW DFT in our DFT code, in r²SCAN, PBEsol, LAK (the meta-GGA of Lebeda, Aschebrock and Kümmel) and PBEsol+SOC (with spin–orbit coupling), all on one structure. The junction's potential comes from a slab of 112 atoms, with about 25 Å or more of each crystal, k-points that span 57 Å or more, Fermi–Dirac occupations at 300 K and no search for lower electronic states. Each crystal's potential comes from a bulk run of its own. The plane waves fade out smoothly around 510 eV in r²SCAN, 480 eV in PBEsol, 570 eV in LAK and 480 eV in PBEsol+SOC. The conductance per area, G, is averaged over the electrons' energies at 300 K, with the atoms at rest, and is summed over 878 inequivalent k-points in r²SCAN, which the program refined. With G₁ and G₂ the perfect crystals' ballistic conductances, the specific resistance is 1/G − (1/G₁ + 1/G₂)/2, a formula that takes the arriving electrons' directions to be randomised. 1 fΩ m² is 10⁻¹⁵ Ω m². In r²SCAN, PBEsol, LAK and PBEsol+SOC we left out the program's second self-consistent run, at 300 K and on refined k-points.", "structure_found_by": "The clean boundary is flat, ordered and at 0 K. 13,492 trials on interatomic potentials, ranked by the learned potential PET-MAD, proposed its forms, at the crystal's own composition. r²SCAN relaxed the best in a periodic bicrystal, whose boundaries are about 14 Å apart, and this is the lowest that ended soundly, or the simplest that ties with it. It was then set between two perfect crystals at r²SCAN's lattice, which were held at the offset of that bicrystal's grains, and r²SCAN relaxed the 21 Å between them again, in a slab with about 7 Å or more of each.", "tests": "On 15 ordered grain boundaries in 11 conductors, 25 Å of each crystal in the slab changed the resistance by at most 0.5%. Relaxing a region about 10 Å thicker around each of those boundaries changed its resistance by at most 2%. As a second code, SIESTA with TBtrans repeated 200 of our smaller ordered boundaries in PBEsol, on the same structures and by the same formula. Of those, 95 had a guest, and 183 were drawn at random. It gave no result on 2 more. Our DFT code's whole resistance differed from SIESTA's by a median 1.3%, and by at most 20%.", "lab_check": "We found no usable measurement of the resistance of a boundary or fault in such a compound. On elemental metals' clean boundaries this method missed its lab check, as in earlier studies, since real polycrystals resisted up to several times as much.", "doubts": ["Some of these results are doubtful; see the notes after them."], "results": {"r²SCAN": {"specific_resistance_fOhm_m2": 148, "conductance_per_fOhm_m2": 0.005385, "perfect_crystal's_ballistic_conductance_per_fOhm_m2": 0.0266, "percent_of_channels_reflected": 79.7, "program's_estimate_of_the_k_sum's_error_in_the_conductance_percent": 1.0}, "PBEsol": {"specific_resistance_fOhm_m2": 195, "conductance_per_fOhm_m2": 0.00449, "perfect_crystal's_ballistic_conductance_per_fOhm_m2": 0.0359, "percent_of_channels_reflected": 87.5, "program's_estimate_of_the_k_sum's_error_in_the_conductance_percent": 1.0}, "LAK": {"specific_resistance_fOhm_m2": 137, "conductance_per_fOhm_m2": 0.00543, "perfect_crystal's_ballistic_conductance_per_fOhm_m2": 0.0212, "percent_of_channels_reflected": 74.4, "program's_estimate_of_the_k_sum's_error_in_the_conductance_percent": 1.0}, "PBEsol+SOC": {"specific_resistance_fOhm_m2": 384, "conductance_per_fOhm_m2": 0.002229, "perfect_crystal's_ballistic_conductance_per_fOhm_m2": 0.0154, "percent_of_channels_reflected": 85.6, "program's_estimate_of_the_k_sum's_error_in_the_conductance_percent": 1.0}}, "range_across_methods_as_percent_of_their_mean": 114.4, "resistivity_that_one_such_boundary_across_a_line_every_10_nm_would_add_uOhm_cm": {"r²SCAN": 1480, "PBEsol": 1950, "LAK": 1370, "PBEsol+SOC": 3840}, "copper_calculated_likewise": {"boundary": "Σ5 (210)[001] symmetric tilt boundary", "specific_resistance_fOhm_m2": {"r²SCAN": 0.142, "PBEsol": 0.14, "LAK": 0.146}, "this_boundary's_over_that": {"r²SCAN": 1000, "PBEsol": 1400, "LAK": 940}}, "the_boundary": {"about": "In r²SCAN, for the clean boundary in the periodic bicrystal. A bond joins unlike atoms within 2.78 Å. An atom is disturbed if its neighbours lie, as a root mean square, over a tenth of the shortest bond from their places in either grain.", "lattice_constants_A": [2.937, 2.937, 2.885], "energy_J_m2": 1.331, "excess_volume_A3_per_A2": 0.49, "repeat's_area_A2": 17.2, "the_boundary's_plane_is": "no mirror or glide plane", "disturbed_atoms_per_nm2": 58.2, "net_bonds_missing_per_nm2": 23.3, "shortest_distances_A": {"bicrystal": {"N–N": 2.68, "N–Ta": 2.04, "Ta–Ta": 2.87}, "bulk": {"N–N": 2.88, "N–Ta": 2.23, "Ta–Ta": 2.88}}}, "its_electrons": {"method": "r²SCAN", "percent_reflected_at_0.15_eV_below_the_Fermi_level_at_it_and_0.15_eV_above": [73, 79, 88], "least_and_most_Bader_charge_e": {"between_the_crystals": {"Ta": [1.41, 1.87], "N": [-1.72, -1.62]}, "in_the_lower_crystal": {"Ta": 1.66, "N": -1.66}}}, "structure": {"repeat_in_the_plane_A": [[2.9365, 0.0, 0.0], [0.0, 5.8473, 0.0]], "lower_crystal": {"fills_the_heights_below_A": 4.194, "vectors_A": [[-2.9365, 0.0, 0.0], [0.0, -5.8473, 0.0], [1.4683, 2.2121, 1.2546]], "atoms_A": [["Ta", 0.0, 4.957, 6.912], ["N", 0.0, 5.72, 9.003]]}, "atoms_between_A": [["Ta", 0.0, 0.533, 4.4], ["N", 1.468, 4.933, 5.242], ["Ta", 1.468, 2.746, 5.656], ["N", 0.0, 1.299, 6.494], ["Ta", 0.0, 4.959, 6.911], ["N", 1.468, 3.511, 7.751], ["Ta", 1.468, 1.327, 8.165], ["N", 0.0, 5.724, 9.001], ["Ta", 0.0, 3.536, 9.429], ["N", 1.468, 2.096, 10.256], ["Ta", 1.468, 5.749, 10.666], ["N", 0.0, 4.311, 11.543], ["Ta", 0.0, 2.14, 11.96], ["N", 1.468, 0.703, 12.545], ["Ta", 1.468, 4.408, 13.278], ["N", 0.0, 5.389, 14.491], ["Ta", 1.468, 1.291, 14.5], ["N", 0.0, 1.896, 15.904], ["Ta", 0.0, 3.995, 16.083], ["N", 1.468, 5.359, 17.113], ["Ta", 1.468, 1.711, 17.439], ["N", 0.0, 3.152, 18.297], ["Ta", 0.0, 5.318, 18.674], ["N", 1.468, 0.927, 19.53], ["Ta", 1.468, 3.107, 19.949], ["N", 0.0, 4.561, 20.787], ["Ta", 0.0, 0.892, 21.199], ["N", 1.468, 2.342, 22.043], ["Ta", 1.468, 4.528, 22.455], ["N", 0.0, 0.13, 23.296], ["Ta", 0.0, 2.315, 23.71], ["N", 1.468, 3.763, 24.549]], "upper_crystal": {"fills_the_heights_above_A": 24.757, "vectors_A": [[2.9365, 0.0, 0.0], [0.0, 5.8473, 0.0], [-1.4683, -2.2121, 1.2546]], "atoms_A": [["Ta", 0.0, 0.89, 21.202], ["N", 0.0, 0.127, 23.293]]}}, "notes_on_the_results": {"doubts": ["In r²SCAN, PBEsol, LAK and PBEsol+SOC: a crystal has few channels. ", "In LAK and PBEsol+SOC: a crystal's potential in the slab strays from its bulk's by over 0.15 eV somewhere, so the slab may be too short.", "In PBEsol+SOC: the program warned of cutoff below recommended."]}, "run_times": ["r²SCAN relaxation between two leads, in our DFT code (54 atoms): 153 s on 32 vCPUs (AMD EPYC 9755).", "r²SCAN transmission in our DFT code (112 atoms): 86 s on one H100.", "PBEsol transmission in our DFT code (112 atoms): 81 s on one H100.", "LAK transmission in our DFT code (112 atoms): 112 s on one H100.", "PBEsol+SOC transmission in our DFT code (112 atoms): 503 s on one H100."]}